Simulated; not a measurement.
{"formula": "GeSeS", "space_group": "Pmm2", "property": "Pockels effect", "method": {"name": "r²SCAN perturbation theory for χ⁽²⁾, the Raman tensors and the Born charges, and r²SCAN+rVV10 finite displacements for the vibrations at Γ, in a clamped cell at 0 K and at low optical frequency", "program": "The DFT code, with our own scripts for combining those by Veithen, Gonze and Ghosez's formula", "known_error": "The error of these figures isn't known, since our tests against measurement counted no such run."}, "notes": ["A direction in square brackets is a lattice vector's."], "caution": "Some of these results are doubtful; see the notes after them.", "structure": {"cell": {"a": 3.516, "b": 3.622, "c": 5.722}, "sites": [["Ge", "1a", 0, 0, 0], ["Se", "1b", 0, 0.5, 0.265], ["S", "1c", 0.5, 0, 0.7539]], "relaxed_in": "r²SCAN+rVV10", "starting_structure": "a calculated one from the Alexandria database"}, "values": {"largest_r_pm_per_V": null, "largest_n3r_pm_per_V": null, "largest_n3r_over_the_permittivity_along_the_field_pm_per_V": null}, "ground_state": {"method": "r²SCAN+rVV10", "program": "dft", "energy_above_hull_meV_per_atom": 50, "magnetic_order": "none"}, "notes_on_the_results": {"notes": ["This run failed a check, so its figures are only in these notes, as calculated, and aren't given as values. In r²SCAN+rVV10 the gap is only 0.27 eV, under our limit of 0.3 eV, below which a response of third order may be far off. In r²SCAN+rVV10 the least direct gap is only 0.27 eV, under our limit of 0.7 eV, below which a response of third order depends strongly on the gap, and may not be converged. In r²SCAN+rVV10 the least direct gap is only 0.27 eV, under our limit of 0.3 eV, below which the response to a field may not be converged.", "The electrons' response keeps r²SCAN's own gap, which is about 0.4 eV on its k-mesh, though a mesh can miss the band edges. The cell is clamped, as above its acoustic resonances, so the part that a piezoelectric strain adds is left out.", "r in pm/V, with its electrons' and its ions' parts in brackets, and x, y and z along a, b and c: r₁₃ = +2.16 (+2.31, −0.15), r₄₂ = −2.11 (−1.41, −0.71), r₅₁ = +2.00 (+2.75, −0.76), r₂₃ = −1.02 (−1.06, +0.04), r₃₃ = −0.46 (−0.16, −0.29), and symmetry gives the rest.", "The largest coefficient for any polarisation of the light and direction of the field is 2.29 pm/V, for light polarised at θ = 60° from z and φ = 0° from x, and a field at θ = 49° from z and φ = 0° from x. The clamped permittivity along that field is 8.15.", "Of that coefficient, taken as positive, the electrons give +2.91 pm/V and the ions −0.62. The ions' largest parts come from the vibrations at 313 cm⁻¹ (−1.58 pm/V, with its kinetic energy 71% on S and 29% on Ge) and 80 cm⁻¹ (+1.08 pm/V, with 57% on Se, 31% on Ge and 12% on S).", "The electrons' refractive index n at low frequency is 2.523 for light polarised along a, 2.663 along b and 2.312 along c. A field E changes the refractive index n by −n³rE/2.", "The product n³r reaches 35.1 pm/V, for light polarised at θ = 72° from z and φ = 0° from x, and a field along [101]. There n is 2.500 and r is 2.24 pm/V, of which the electrons give +2.62 pm/V and the ions −0.38. The ions' largest parts come from the vibrations at 313 cm⁻¹ (−0.75 pm/V, with its kinetic energy 71% on S and 29% on Ge) and 80 cm⁻¹ (+0.51 pm/V, with 57% on Se, 31% on Ge and 12% on S).", "The ratio of n³r to the clamped permittivity along the field reaches 6.21 pm/V, for light polarised along a and a field along c. There n is 2.523, the clamped permittivity is 5.59, and r is 2.16 pm/V, of which the electrons give +2.31 pm/V and the ions −0.15. The ions' largest parts come from the vibrations at 416 cm⁻¹ (−0.33 pm/V, with its kinetic energy 51% on S and 45% on Ge) and 264 cm⁻¹ (+0.18 pm/V, with 53% on Se, 31% on S and 15% on Ge).", "The remaining notes are on the crystal's structure and ground state.", "The crystal's relaxation began in space group P1 with 3 atoms in the primitive cell, and ended within 0.03 Å of the higher symmetry of space group Pmm2.", "In r²SCAN+rVV10, a gap as narrow as this crystal's is often half the real one, or less."]}, "run_times": {"this_property": ["r²SCAN DFPT Raman tensors and χ⁽²⁾ with their ground state (3 atoms, 196 k-points, 1,152-point k-mesh for the density and further k-points of its own for the field's response): 4.8 min on 16 vCPUs (AMD EPYC).", "r²SCAN+rVV10 finite-difference Γ-point phonons with their ground state (3 atoms, 480 k-points): 30 s on 16 vCPUs (AMD EPYC).", "r²SCAN DFPT permittivity and Born charges with their ground state (3 atoms, 480 k-points, further k-points of its own for the field's response): 41 s on 16 vCPUs (AMD EPYC).", "Together these used 95 vCPU-minutes."]}}